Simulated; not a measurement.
{"formula": "CaHPO4·2H2O", "space_group": "Cc", "property": "spin–orbit splittings at the band edges", "method": {"name": "r²SCAN with spin–orbit coupling", "program": "dft", "known_error": "In our tests on 11 semiconductors with no atom heavier than tellurium, r²SCAN's split-off energies were typically 5% under the measured ones (in Carrier and Wei, arXiv:cond-mat/0403409), while its gaps are usually too narrow, and its spin splittings have had only one test against measurement (Sakano et al., arXiv:1205.3005)."}, "notes": ["The bands, and so the gap, were made self-consistent with spin–orbit coupling, with no atom moved.", "Coordinates of k are in the reciprocal axes of the conventional cell.", "The remaining notes are on the crystal's structure and ground state.", "The gap in r²SCAN+rVV10 is typically 20 to 30% too narrow, by our tests."], "values": {"r²SCAN_gap_without_the_coupling_eV": 6.23, "r²SCAN_gap_with_the_coupling_eV": 6.23, "valence_top_at": "near k = (0.22, 1, −0.11)", "conduction_bottom_at": "Γ", "valence_spin_splitting_meV": 2, "conduction_spin_splitting_meV": 0, "conduction_spin_splitting_coefficient_α_eV_Å": "under 0.05"}, "structure": {"cell": {"a": 6.279, "b": 15.057, "c": 5.773, "beta": 119.43}, "sites": [["Ca", "4a", 0, 0.171, 0], ["H", "4a", 0.0973, 0.4341, 0.0972], ["H", "4a", 0.2435, 0.0867, 0.5341], ["H", "4a", 0.2494, 0.0079, 0.3588], ["H", "4a", 0.2663, 0.4874, 0.753], ["H", "4a", 0.2919, 0.3296, 0.8895], ["P", "4a", 0.4823, 0.1771, 0.9857], ["O", "4a", 0.0731, 0.2822, 0.3099], ["O", "4a", 0.2199, 0.3683, 0.7276], ["O", "4a", 0.2475, 0.0732, 0.3688], ["O", "4a", 0.2622, 0.4482, 0.2377], ["O", "4a", 0.2879, 0.1059, 0.8517], ["O", "4a", 0.387, 0.2472, 0.1061]], "relaxed_in": "r²SCAN+rVV10", "starting_structure": "a measured one, of the deuterated compound, from the Crystallography Open Database"}, "ground_state": {"method": "r²SCAN+rVV10", "program": "dft", "energy_above_hull_meV_per_atom": 0, "magnetic_order": "none"}, "notes_on_the_results": {"notes": ["Without the coupling, neither edge is a threefold level that lies clear of the other bands, so no split-off energy is given.", "Spins at the valence edge: the band's two branches lie 2.0 meV apart. The edge is a valley away from the k-points at which time reversal makes them meet, so it has no linear coefficient.", "Spins at the conduction edge: the band's two branches lie within 1 meV of each other. Near Γ they have no splitting that is linear in k, or one with a coefficient under 0.05 eV Å."]}, "run_times": {"this_property": ["r²SCAN single point (26 atoms, 40 k-points): 12 s on 4 vCPUs (AMD EPYC).", "r²SCAN single point (26 atoms, 162 k-points): 13 s on 16 vCPUs (AMD EPYC).", "r²SCAN single point with band energies, 2 runs (26 atoms, 40 k-points): 7 s (bands at 38 k-points) and 18 s (bands at 112 k-points) on 16 vCPUs (AMD EPYC).", "r²SCAN+SOC single point with band energies (26 atoms, 40 k-points, with a search for the band edges over many further k-points): 62 s on 16 vCPUs (AMD EPYC).", "Together these used 27 vCPU-minutes."]}}